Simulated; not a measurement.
{"formula": "SmBrClF", "space_group": "R3m", "property": "effective masses", "method": {"name": "r²SCAN+rVV10 without spin–orbit coupling or phonons, as the bare bands' conductivity masses, averaged over each edge's carriers at 300 K", "program": "Our DFT code and BoltzTraP2 26.3.1", "known_error": "We have no test with 4f electrons in the core, and in our tests against HSE06 with spin–orbit coupling, r²SCAN's mean masses were 8% off for the electrons of 12 semiconductors and 13% off for the holes of nine, which were mostly too light."}, "notes": ["A carrier's mass is the harmonic mean over directions.", "The distance to the next band is the least at one k-point, among the states within 0.1 eV of the edge.", "Real 4f levels, which are left out, can lie within the gap, and then take the place of a band edge.", "Coordinates of k are in the reciprocal axes of the conventional cell.", "The remaining notes are on the crystal's structure and ground state.", "Sm is calculated as trivalent, with its 4f electrons held in the core, so their moment and levels are left out. Its PAW file is pslibrary's, regenerated with an added f projector that was set by agreement with VASP.", "Sm's empty 4f level may really lie below the conduction band, and narrow the gap.", "The gap in r²SCAN+rVV10 is usually too narrow, unless a real 4f level lies inside it."], "structure": {"cell": {"a": 4.017, "c": 20.129}, "sites": [["Sm", "3a", 0, 0, 0], ["Br", "3a", 0, 0, 0.2358], ["Cl", "3a", 0, 0, 0.4196], ["F", "3a", 0, 0, 0.6669]], "relaxed_in": "r²SCAN+rVV10", "starting_structure": "a calculated one from the Alexandria database"}, "values": {"electron_mass_mₑ": 1.0, "electron_masses_by_direction_mₑ": {"in the ab plane": 0.77, "along c": 2.4}, "electron_density_of_states_mass_mₑ": 1.1, "effective_density_of_conduction_states_at_300_K_per_cm3": 2.8e+19, "conduction_bottom_at": "zone-boundary point k = (0, 0, 1.5)", "distance_to_the_next_conduction_band_eV": 1.08, "hole_mass_mₑ": 1.9, "hole_masses_by_direction_mₑ": {"in the ab plane": 2.5, "along c": 1.3}, "hole_density_of_states_mass_mₑ": 3.1, "effective_density_of_valence_states_at_300_K_per_cm3": 1.3e+20, "valence_top_at": "Γ", "distance_to_the_next_valence_band_eV": 0.0}, "ground_state": {"method": "r²SCAN+rVV10", "program": "our DFT code", "energy_above_hull_meV_per_atom": 11, "magnetic_order_without_4f_moments": "none"}, "run_times": {"this_property": ["Our DFT code, r²SCAN+rVV10 single point with band energies, 7 runs (4 atoms, 108 k-points): from 3 s (bands at 1 k-point) to 9 s (bands at 320 k-points) on 4 vCPUs (AMD EPYC), summing to 40 s.", "BoltzTraP2, band interpolation and Boltzmann transport (4 atoms, 4 bands, 369 irreducible k-points): 18 s on 4 vCPUs (AMD EPYC).", "Together these used 3.9 vCPU-minutes."]}}